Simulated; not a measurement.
{"formula": "ZrTi2GaN", "space_group": "P4/mmm", "property": "relaxed structure and formation energy", "method": {"name": "r²SCAN", "program": "dft", "known_error": "On compounds other than oxides and halides in our tests, it missed measured formation enthalpies by 0.06 eV per atom and volumes by 1.6% on average. Its competing phases and elements may have used any of our builds. Put on one zero, their energies agreed within 0.13 meV per atom in nine of ten, but about one magnetic run in fifty ended in another state."}, "notes": ["A learned potential took the relaxation's first steps, and DFT finished it. No distortion of lower symmetry was looked for, except any that an order of spins or orbitals brings, so the crystal may be unstable against one.", "The hull is built from a list of measured and predicted phases of these elements, in the same method. Most of those were relaxed by a learned potential and then loosely by DFT, which in a few left the potential's cell as it was.", "In our tests the cohesive energies of 22 transition metals missed by 0.4 eV per atom on average, and a compound carries its elements' errors in proportion.", "The states at the Fermi level are averaged over about 0.1 eV.", "Our list of phases has no other structure of this formula, so none was compared."], "caution": "Some of these results are doubtful; see the notes after them.", "structure": {"cell": {"a": 4.07, "c": 4.536}, "sites": [["Zr", "1a", 0, 0, 0], ["Ti", "2e", 0, 0.5, 0.5], ["Ga", "1c", 0.5, 0.5, 0], ["N", "1b", 0, 0, 0.5]], "relaxed_in": "r²SCAN", "before_relaxation": {"source": "a calculated one from the Alexandria database", "space_group": "P4/mmm", "cell": {"a": 4.086, "c": 4.561}, "sites": [["Zr", "1a", 0, 0, 0], ["Ti", "2e", 0, 0.5, 0.5], ["Ga", "1c", 0.5, 0.5, 0], ["N", "1b", 0, 0, 0.5]]}}, "values": {"formation_energy_eV_per_atom": -1.068, "energy_above_hull_meV_per_atom": 112, "cohesive_energy_eV_per_atom": 5.61, "band_gap_eV": 0.0, "states_at_fermi_level_per_eV_per_atom": 0.43, "unenhanced_sommerfeld_coefficient_mJ_per_K2_per_mol_of_atoms": 1.01, "density_g_per_cm3": 5.98, "volume_Å3_per_atom": 15.03, "magnetic_order": "antiferromagnetic", "kind_of_order_is_decided_in_this_method": true, "net_moment_μB_per_formula_unit": 0.0, "dimensions_of_bonding": 3, "is_polar": false, "nearest_neighbours_Å": {"Ti–N": 2.04, "Zr–N": 2.27, "Zr–Ga": 2.88}, "neighbours": {"Zr": "2 N at 2.27 Å (180° apart), 4 Ga at 2.88 Å and 8 Ti at 3.05 Å", "Ti": "2 N at 2.04 Å (180° apart), 4 Ti at 2.88 Å, 4 Zr at 3.05 Å and 4 Ga at 3.05 Å", "Ga": "4 Zr at 2.88 Å and 8 Ti at 3.05 Å [cuboctahedron]", "N": "4 Ti at 2.04 Å and 2 Zr at 2.27 Å [NTi₄Zr₂ octahedron]"}, "lowest_mixture_of_other_formulas": [{"formula": "Ti3GaN", "space_group": "Cmcm", "share_of_atoms": 0.667, "formation_energy_eV_per_atom": -1.175, "structure_is_from": "OQMD"}, {"formula": "Zr3GaN", "space_group": "Cmcm", "share_of_atoms": 0.333, "formation_energy_eV_per_atom": -1.187, "structure_is_by_analogy": true}], "energy_above_that_mixture_meV_per_atom": 112}, "notes_on_the_results": {"notes": ["The formation energy is relative to ω-Zr (lower in r²SCAN than its usual form), ω-Ti (lower in r²SCAN than its usual form), α-Ga and N₂ molecules.", "Only some starts reach its moments, and DFT often gives such a metal moments that the real one lacks, so this one's may not be real."]}, "run_times": {"relaxation_and_ground_state": ["The learned potential PET-MAD, first guess at the structure, which DFT may not use (5 atoms): 17 s on 4 vCPUs (AMD EPYC).", "r²SCAN single point, 12 runs: from 6 s (5 atoms, 432 k-points, light settings) to 30 s (10 atoms, 216 k-points, spin-polarised, light settings) on 4 vCPUs (Intel Xeon), summing to 3.0 min.", "r²SCAN relaxation, 2 runs (5 atoms, 490 k-points, spin-polarised, 5 steps): 16 to 17 s each on 4 vCPUs (Intel Xeon).", "r²SCAN relaxation, 3 runs (10 atoms, spin-polarised): from 18 s (250 k-points, 5 steps) to 33 s (576 k-points, 3 steps) on 16 vCPUs (Intel Xeon), summing to 71 s.", "r²SCAN single point with band energies (10 atoms, 576 k-points, bands at 230 k-points, spin-polarised): 22 s on 16 vCPUs (Intel Xeon).", "Together these used 40 vCPU-minutes."]}}